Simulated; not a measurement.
{"step": "C–H → bare C + H in a nearby bond, in a cell of charge +1", "site": "a dangling bond on C, backed by three Si", "place": "0.9 Å into the 4H-SiC from interface 2, the C face, (000-1), of 4H-SiC under Al₂O₃", "stack": "Al₂O₃ on 4H-SiC(0001)", "series": ["H that leaves one passivated site, to end in a nearby bond (at H169, a dangling bond on C, backed by three Si) in a stack of Al₂O₃ on 4H-SiC(0001), by the charge", "the step X–H → bare X + H in a nearby bond, in a cell of charge +1 (X is the site's own atom), at the dangling bonds in a stack of Al₂O₃ on 4H-SiC(0001)"], "model": "The clean cell has 285 atoms and is 11.1 × 11.1 Å in the plane. It repeats 12 Å of 4H-SiC and 12 Å of amorphous Al₂O₃, with no vacuum. The cell is a periodic stack of 12 Å of 4H-SiC(0001), at its own r²SCAN lattice in the plane, and 12 Å of amorphous Al₂O₃, of about 3.1 g/cm³. The channel's two faces have 13 Si–O, 7 C–Al, 6 C–O, 2 C–H and 2 Si–H bonds. The film has just enough oxygen to close every shell. The learned potentials NEP89 and PET-MAD melted the film and cooled it over about 90 ps, with restraints that kept the faces' chosen bonds, the layers and a small dipole, and kept it from crystallising. It was chosen from several such quenches for a clean gap and a weak field in the channel, in r²SCAN. r²SCAN made and undid 12 defects in it, to let it settle, and relaxed its atoms and its period. A real interface has many local structures, and this is only one model. The disorder of so small a cell leaves a built-in field of about 0.9 V/nm in the film, in HSE06, which shifts its levels with depth.", "method": "Plane-wave PAW DFT in our DFT code, with waves that fade out about a cutoff of 510 eV and end at 561, the one k-point (¼, ¼, ¼) and 0.01 eV of Gaussian smearing. A model of springs sketched routes for this step, with its possible partners and the sides from which they meet. A learned potential followed those, and proposed 4 routes. The meta-GGA r²SCAN took a single point at each one's top, and relaxed the ends of each, with all atoms free in a fixed lattice. It ran a climbing-image nudged elastic band of five inner images on 2 of them, and the one with about the lowest top is given, with a preference for the named bonds and for low ends. The screened hybrid HSE06 then relaxed that route's ends and band again. The values in the double range-separated hybrid HISS are single points on HSE06's structures. A charge's periodic images are removed by this study's own solution of Komsa and Pasquarello's model for layered dielectrics. A band edge is the bulk's in the same functional, lined up by the potential in its layer. Every functional's start, top and end were solved with a search for lower electronic states. This is one step at one site of one model, and another mechanism can be lower. The energies have no vibrations, tunnelling or temperature.", "known_errors": "Against 10 measured activation energies of H₂'s reaction with dangling bonds and of the H's loss, with zero-point terms, HSE06 was 0.35 eV off on average (16% of their size). That missed our marks, but beat predicting no change between like cases. The others' mean misses were: HISS 0.36 eV (17%), r²SCAN 0.39 eV (18%). At the Si and Ge of a channel, its barriers counted from H₂ in the gas were on average 0.33 eV too low (21%), and its energies to free an H atom 0.48 eV too high (18%). Some of the measured barriers count from H₂ dissolved in the oxide, which could move that first error by 0.1 eV (6%) either way. Those are all in Si, SiGe, SiC or SiO₂, and no other material's, passivant's or step's energy was checked. This stack's HSE06 barrier for holes from 4H-SiC into amorphous Al₂O₃, at its (0001) face, is 0.25 eV (14%) under one laboratory's measurement. This stack's HSE06 barrier for electrons from 4H-SiC into amorphous Al₂O₃, at its (0001) face, is 0.89 eV (57%) under one laboratory's measurement. In 162 cases drawn at random, a wider search from another seed found a top over 0.1 eV lower in r²SCAN for 11, by up to 1.05 eV (65% of its barrier). In 124 cases, VASP's r²SCAN barrier on the same structures differed by 0.01 eV on average (0.9%).", "notes": ["In HSE06 and r²SCAN H286 ends on C9 alone, and not midway in a bond.", "In HSE06, HISS and r²SCAN the start has a hole in the stack's own bands, or on atoms further from the site. Its energy then may depend on this thin cell, so no barrier or reaction energy uses it."], "conventions": "The reaction energy is the end's less the start's. Each is this route's own local minimum, with the reactants or the products side by side, and their lowest form can lie well under it. Atoms keep their numbers in the clean stack, but for added ones and the site's own H, which follow those, and z runs across the layers. Each near atom is given in one periodic image, so a bond may cross the cell's edge. An IAO charge is an atom's charge in our DFT code's intrinsic atomic orbitals. This thin cell's gap is wider than the bulk's, so it can hold a carrier on atoms that it would leave in a thick layer.", "bonds_in_HSE06": {"broken": ["C5–H286", "C9–Al245", "Al188–O219"], "formed": ["C9–H286", "O219–Al245"]}, "reverse_barrier_eV": {"HSE06": 2.6, "HISS": 3.01, "r²SCAN": 2.43}, "eV over the neutral passivated site alone and a hole at the valence edge of 4H-SiC": {"top": {"HSE06": 2.94, "HISS": 2.86, "r²SCAN": 3.2}, "end": {"HSE06": 0.33, "HISS": -0.16, "r²SCAN": 0.77}}, "paths": {"HSE06": {"distance_along_it_angstrom": [0.0, 0.96, 1.79, 2.51, 3.2, 3.94, 4.67], "uncorrected_energy_eV": [0.0, 1.13, 3.02, 2.19, 1.73, 0.75, 0.47], "lengths_angstrom": {"C5–H286": [1.09, 1.1, 1.5, 2.26, 2.69, 3.1, 3.44], "C9–Si21": [1.91, 1.92, 1.95, 2.03, 1.91, 1.88, 1.88], "C9–Al245": [2.03, 2.05, 2.07, 2.18, 2.76, 3.23, 3.36], "C9–H286": [3.23, 2.41, 1.53, 1.11, 1.11, 1.1, 1.1], "Si21–H286": [2.41, 1.96, 1.66, 1.91, 2.15, 2.34, 2.49], "Al188–O219": [2.08, 2.1, 2.11, 2.13, 2.25, 2.61, 2.89], "O219–Al245": [2.95, 2.94, 2.88, 2.78, 2.22, 1.82, 1.78]}}, "r²SCAN": {"distance_along_it_angstrom": [0.0, 0.95, 1.75, 2.39, 3.1, 3.77, 4.58], "uncorrected_energy_eV": [0.0, 1.03, 3.12, 2.36, 1.98, 1.09, 0.73], "lengths_angstrom": {"C5–H286": [1.09, 1.1, 1.52, 2.22, 2.68, 3.04, 3.45], "C9–Si21": [1.9, 1.91, 1.96, 2.05, 1.91, 1.88, 1.88], "C9–Al245": [2.03, 2.05, 2.06, 2.15, 2.72, 3.16, 3.34], "C9–H286": [3.24, 2.38, 1.53, 1.11, 1.11, 1.1, 1.1], "Si21–H286": [2.42, 1.97, 1.66, 1.86, 2.14, 2.3, 2.51], "Al188–O219": [2.08, 2.09, 2.09, 2.11, 2.23, 2.56, 2.87], "O219–Al245": [2.95, 2.94, 2.87, 2.79, 2.26, 1.84, 1.79]}}}, "hydrogen's_vibrations_in_r²SCAN": {"moving_atoms_with_all_others_held": ["H286"], "harmonic_modes_per_cm": {"start": [907, 950, 2946], "top": ["1554i", 839, 1622], "end": [792, 804, 2907]}, "zero_point_energy_to_add_eV": {"barrier": {"H": -0.145, "D": -0.103}, "reverse_barrier": {"H": -0.127, "D": -0.09}, "reaction_energy": {"H": -0.019, "D": -0.013}}}, "rates": {"about": "Estimates as (kT/h) exp(−barrier/kT), with any zero-point term above, and with no entropy or tunnelling. They are for atoms that already lie as at that end, so the supply of a reactant isn't in them. A barrier under 0.15 eV has none, nor has a path with no top between its ends, or an end that is held or that lies over a dip. The isotope ratio is from the harmonic partition functions of the modes above. An error of 0.1 eV is a factor of 18 at 125 °C, and of 6 at 400 °C.", "reverse at 125 °C": {"log10_per_second": {"HSE06": -18.4, "HISS": -23.6, "r²SCAN": -16.2}, "spread_in_decades": 7.4, "rate_over_that_with_D_for_every_moving_H": 3.2}, "reverse at 400 °C": {"log10_per_second": {"HSE06": -5.4, "HISS": -8.4, "r²SCAN": -4.1}, "spread_in_decades": 4.3, "rate_over_that_with_D_for_every_moving_H": 2.1}}, "electrons_in_HSE06": {"gap of 4H-SiC, eV": 3.13, "start": {"iao_charges": {"H286": 0.18, "C5": -0.97, "C9": -1.06, "Si21": 1.06}, "hirshfeld_spins": {"C15": 0.17, "O173": 0.15, "C1": 0.14, "O166": 0.14}}, "top": {"iao_charges": {"H286": 0.28, "C5": -0.81, "C9": -1.05, "Si21": 1.11}, "hirshfeld_spins": {"C5": 0.55}, "localised orbitals over the valence edge of 4H-SiC": [{"eV": 0.82, "spin": "down", "filling": 0.0, "largest_shares": {"C5": 0.46, "H286": 0.08}}]}, "end": {"iao_charges": {"H286": 0.14, "C5": -0.83, "C9": -0.94, "Si21": 1.06}, "hirshfeld_spins": {"C5": 0.59}, "localised orbitals over the valence edge of 4H-SiC": [{"eV": 1.7, "spin": "down", "filling": 0.0, "largest_shares": {"C5": 0.53}}]}}, "ends_in_HSE06": {"start": [{"atom": "H286", "bonds_angstrom": {"C5": 1.094}}, {"atom": "C5", "bonds_angstrom": {"H286": 1.094, "Si17": 1.866, "Si21": 1.872, "Si22": 1.882}, "bond_angles_degrees": [105.9, 107.0, 109.5, 110.1, 111.7, 112.6]}, {"atom": "C9", "bonds_angstrom": {"Si30": 1.857, "Si21": 1.908, "Si25": 1.91, "Al245": 2.035}, "bond_angles_degrees": [105.0, 106.0, 106.9, 108.8, 114.7, 114.9]}, {"atom": "Si21", "bonds_angstrom": {"C5": 1.872, "C12": 1.894, "C9": 1.908, "C36": 1.91}, "bond_angles_degrees": [104.8, 109.7, 110.2, 110.3, 110.6, 111.2]}], "end": [{"atom": "H286", "bonds_angstrom": {"C9": 1.096}}, {"atom": "C5", "bonds_angstrom": {"Si17": 1.843, "Si22": 1.853, "Si21": 1.855}, "bond_angles_degrees": [112.6, 114.7, 116.4]}, {"atom": "C9", "bonds_angstrom": {"H286": 1.096, "Si30": 1.873, "Si21": 1.881, "Si25": 1.889}, "bond_angles_degrees": [104.4, 106.3, 109.9, 111.1, 111.4, 113.4]}, {"atom": "Si21", "bonds_angstrom": {"C5": 1.855, "C9": 1.881, "C12": 1.886, "C36": 1.919}, "bond_angles_degrees": [100.9, 105.4, 111.5, 112.5, 112.7, 113.0]}]}, "near_atoms_in_HSE06_angstrom": {"start": {"H286": [-1.52, 0.09, -0.69], "C5": [-1.51, 0.1, 0.4], "C9": [1.49, -0.62, 0.21], "Si21": [-0.21, -1.15, 0.9], "Si22": [-1.07, 1.85, 0.94], "Si25": [1.92, 1.11, 0.89], "Al245": [1.37, -0.75, -1.82], "C10": [0.63, 2.33, 0.3], "O216": [0.33, 0.66, -2.4], "C12": [-0.66, -2.88, 0.27], "C36": [-0.21, -1.12, 2.81], "Si17": [-3.19, -0.35, 1.07], "O259": [0.8, -2.42, -2.22], "Si30": [2.71, -1.79, 0.99], "C37": [-1.07, 1.85, 2.84], "C40": [1.92, 1.1, 2.81], "O283": [-2.45, 0.87, -2.58], "C6": [-2.39, 3.02, 0.26], "Al188": [-0.95, 0.36, -3.75], "Al214": [-2.93, 2.38, -1.57], "O229": [2.73, -0.54, -2.98], "Si24": [-2.33, -3.3, 0.99], "C8": [-3.66, -2.03, 0.35], "O171": [-3.73, -1.81, -1.14], "Si27": [0.62, -4.09, 0.91], "C32": [-3.2, -0.36, 2.91], "C45": [2.77, -1.85, 2.85], "Al263": [-3.86, -0.24, -2.07], "O167": [-4.27, 1.12, -1.0], "C1": [4.47, -1.39, 0.34], "O219": [0.48, -0.87, -4.63], "O166": [4.47, -1.5, -1.02]}, "top, those over 0.1 Å from the start": {"H286": [0.0, 0.0, 0.0], "C5": [-1.4, 0.1, 0.52], "C9": [1.4, -0.58, 0.18], "Si21": [-0.21, -1.32, 0.99], "O166": [4.57, -1.34, -1.05]}, "end, those over 0.1 Å from the start": {"H286": [1.59, -0.64, -0.69], "C5": [-1.53, 0.1, 0.54], "C9": [1.49, -0.63, 0.4], "Al245": [1.01, -0.89, -2.91], "O216": [0.11, 0.61, -2.54], "O259": [0.77, -2.5, -2.31], "O283": [-2.73, 0.99, -2.53], "Al188": [-1.38, 0.67, -3.62], "Al214": [-3.15, 2.45, -1.48], "O229": [2.71, -0.5, -3.15], "Al263": [-4.11, -0.22, -1.97], "O167": [-4.44, 1.15, -0.93], "O219": [0.71, -1.01, -4.67], "O166": [4.58, -1.22, -1.03]}}, "other_routes_in_r²SCAN": ["Its top lies 0.08 eV under the given one's."], "run_times": ["r²SCAN relaxation in our DFT code (285 atoms): 49 s on 16 vCPUs (AMD EPYC).", "r²SCAN single point with a search for lower states in our DFT code, 4 runs (285 atoms): 80 to 270 s each on 16 vCPUs (AMD EPYC, AMD EPYC 9755, Intel Xeon).", "sketches of the reaction's routes from a model of springs: 4 s on 2 vCPUs (AMD EPYC).", "searches for saddles and their ends with a learned potential, and not DFT (285 atoms): 37 s on one shared H100.", "r²SCAN single point in our DFT code, 4 runs (285 atoms): 75 to 122 s each on 16 vCPUs (AMD EPYC, Intel Xeon).", "r²SCAN relaxation of a reaction's end in our DFT code, 8 runs (285 atoms): 163 to 608 s each on 16 vCPUs (AMD EPYC, Intel Xeon).", "r²SCAN elastic band in our DFT code, 2 runs (285 atoms): 1,560 to 2,273 s each on 16 vCPUs (AMD EPYC, Intel Xeon).", "HSE06 relaxation in our DFT code (285 atoms): 221 s on 16 vCPUs (AMD EPYC).", "HSE06 single point with a search for lower states in our DFT code (285 atoms): 33 s on one H200.", "HSE06 relaxation of a reaction's end in our DFT code, 2 runs (285 atoms): 908 to 2,534 s each on 16 vCPUs (AMD EPYC, Intel Xeon).", "HSE06 elastic band in our DFT code (285 atoms): 5,237 s on 32 vCPUs (AMD EPYC).", "HSE06 single point with a search for lower states in our DFT code, 3 runs (285 atoms): 460 to 1,900 s each on 32 vCPUs (AMD EPYC, Intel Xeon).", "HISS single point with a search for lower states in our DFT code, 3 runs (285 atoms): 523 to 823 s each on 32 vCPUs (AMD EPYC, Intel Xeon).", "HISS single point with a search for lower states in our DFT code (285 atoms): 75 s on one H200.", "r²SCAN displacements of hydrogen in our DFT code, 3 runs (285 atoms): 520 to 862 s each on 16 vCPUs (Intel Xeon)."]}